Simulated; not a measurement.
{"formula": "Ag6(AsF6)F6", "space_group": "R-3", "property": "electric field gradients and quadrupole couplings", "method": {"name": "r²SCAN", "program": "dft", "known_error": "In our tests on 74 crystals, none a known magnet or with a U, 83 quadrupole couplings lay typically 10% from the measured ones, but small ones can be far off, and in four salts with nearly degenerate d orbitals Fe's Mössbauer splittings were mostly 1.6 to 3 times too large."}, "notes": ["The gradients are for atoms at rest. Vzz is the tensor's principal value of largest size. A coupling is the size of eQVzz/h, for the isotope's tabulated quadrupole moment Q (Stone, IAEA, INDC(NDS)-0833, 2021). A site's number counts its element's sites in the structure's order.", "The gradients are those of the magnetic state, whose order, uneven filling of the orbitals or slight distortion can give a site a gradient or an asymmetry that the structure's symmetry forbids. Where it makes a site's atoms differ, the largest is given. An NQR line leaves out the hyperfine field of that order, which would split it.", "The remaining notes are on the crystal's structure and ground state.", "Without a U, r²SCAN can turn an insulating oxide or halide with moments into a metal.", "r²SCAN can give a metal moments that are too large, or that the real one lacks, and can choose the wrong order."], "caution": "Some of these results are doubtful; see the notes after them.", "structure": {"cell": {"a": 10.173, "c": 9.873}, "sites": [["Ag", "18f", 0.0333, 0.2406, 0.6414], ["As", "3a", 0, 0, 0], ["F", "18f", 0.0171, 0.2323, 0.3939], ["F", "18f", 0.0594, 0.1603, 0.8982]], "relaxed_in": "r²SCAN", "starting_structure": "a calculated one from the Open Quantum Materials Database"}, "values": {"sites": {"Ag": {"Vzz_1e21_V_per_m2": -6.1, "asymmetry": 0.66}, "As": {"Vzz_1e21_V_per_m2": 0.11, "asymmetry": 0.0, "Vzz_axis": "along c", "isotope": "75As", "quadrupole_coupling_size_MHz": 0.801, "highest_NQR_line_MHz": 0.4}, "F1": {"Vzz_1e21_V_per_m2": 5.75, "asymmetry": 0.45}, "F2": {"Vzz_1e21_V_per_m2": 19.5, "asymmetry": 0.04}}}, "ground_state": {"method": "r²SCAN", "program": "dft", "energy_above_hull_meV_per_atom": 32, "magnetic_order": "ferromagnetic", "kind_of_order_is_decided_in_this_method": false}, "notes_on_the_results": {"notes": ["By Löwdin's projections, As's p orbital along the axis of Vzz holds 0.56 electrons, and the two across it 0.57 each on average. These counts move charge from anions to cations, so they compare only between sites with like neighbours, and to about 0.03 electron. In our tests an imbalance of under 0.2 electron followed the gradient poorly.", "At Ag, F1 and F2, a coarser mesh of k-points may change the gradient by up to a quarter, or by 0.04 × 10²¹ V/m² where it is small.", "The remaining notes are on the crystal's structure and ground state.", "The magnetic order is undecided, since a rougher run with opposed spins, which are slight within the atomic spheres, ended near or below parallel spins and wasn't followed up.", "The ground state's Fermi level lies about 0.2 eV below a gap of about 1.2 eV, with 1 hole between them for every 19 atoms."]}, "run_times": {"this_property": ["r²SCAN single point with electric field gradients, 2 runs (19 atoms, spin-polarised): 45 s (320 k-points) and 99 s (800 k-points) on 16 vCPUs (AMD EPYC).", "r²SCAN single point (19 atoms, 320 k-points, spin-polarised): 67 s on 16 vCPUs (AMD EPYC).", "Together these used 56 vCPU-minutes."]}}